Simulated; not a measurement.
{"formula": "GaCrF5", "space_group": "C2/c", "property": "refractive index and optical absorption", "method": {"name": "r²SCAN+U by independent particles, moved to HSE06's gap, without excitons, local fields, phonons or spin–orbit coupling", "program": "dft", "known_error": "We have no test on magnets, and in our tests on 54 other crystals with direct gaps over 1.2 eV, it missed the refractive index measured below the gap by 3% on average."}, "notes": ["In a magnet one shift for all transitions is crude, and those within an ion's own shell, which colour many such crystals, are missing.", "The onsets share the error of HSE06's gap. In our tests on 44 magnetic insulators of 3d metals, HSE06 missed the measured gap, mostly an edge of absorption, by 0.7 eV on average, and was usually too wide.", "Coordinates of k are in the reciprocal axes of the conventional cell.", "The remaining notes are on the crystal's structure and ground state.", "In our tests on five chlorides and bromides, the gap in r²SCAN with a U was up to 1.5 eV too narrow. We have tested no fluoride, whose gap may be several eV too narrow.", "r²SCAN+U can choose the wrong magnetic order, or give one to a crystal that really has none."], "values": {"refractive_index_at_long_wavelengths": 1.46, "electronic_permittivity": 2.13, "refractive_index_at_589_nm": 1.47, "birefringence_at_long_wavelengths": 0.011, "birefringence_at_589_nm": 0.009, "abbe_number": 74, "onset_of_direct_absorption_at_1_per_μm_eV": 5.39, "onset_above_band_gap_eV": 1.75, "onset_of_direct_absorption_at_10_per_μm_eV": 8.85, "direct_absorption_at_589_nm_per_μm": 0, "efficiency_of_an_ideal_solar_cell_0.5_μm_thick_by_direct_absorption_percent": 0.1}, "structure": {"cell": {"a": 8.5, "b": 6.272, "c": 7.484, "beta": 116.08}, "sites": [["Ga", "4a", 0, 0, 0], ["Cr", "4e", 0, 0.4842, 0.25], ["F", "4e", 0, 0.0324, 0.25], ["F", "8f", 0.008, 0.2992, 0.9898], ["F", "8f", 0.2453, 0.0146, 0.6236]], "relaxed_in": "r²SCAN+U (U = 1 eV on Cr)", "starting_structure": "a calculated one from the Alexandria database"}, "ground_state": {"method": "r²SCAN+U", "program": "dft", "energy_above_hull_meV_per_atom": 60, "magnetic_order": "antiferromagnetic"}, "notes_on_the_results": {"notes": ["Every transition is moved up by 1.79 eV, which makes the least direct gap 3.66 eV, as in HSE06. That is also its band gap, to within 0.02 eV.", "The transition across r²SCAN+U's least direct gap, at the zone-boundary point k = (1, 0, 0), is forbidden or nearly so: its Kane energy 2|p|²/m is under 0.01 eV. No transition at that point up to 3.0 eV higher has a mean Kane energy of 1 eV.", "Direct absorption that is under 1 per μm, but can still matter in a thick piece, begins at the least direct gap of 3.66 eV.", "Some polarisation reaches 1 per μm at 4.04 eV, and each has done so by 5.76 eV. But they don't all reach it at once until 6.63 eV.", "Up to 11 eV, the mean ε₂, smoothed by 0.1 eV, has peaks of 0.18 at 7.4 eV and 1.2 at 9.8 eV."]}, "run_times": {"this_property": ["HSE06 single point with band energies (14 atoms, 45 k-points, bands at 7 k-points, spin-polarised): 55 s on 16 vCPUs (AMD EPYC).", "r²SCAN+U single point with independent-particle optics (14 atoms, 245 k-points, 113 bands, k·p interpolation between the k-points, spin-polarised): 61 s on 16 vCPUs (AMD EPYC).", "r²SCAN+U single point with independent-particle optics (14 atoms, 245 k-points, 1 k-point for the optics, 30 empty bands, spin-polarised): 46 s on 16 vCPUs (AMD EPYC).", "Together these used 43 vCPU-minutes."]}}